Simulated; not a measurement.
{"material": "amorphous SiO₂/largely crystalline HfO₂ with an oxide layer of 75% Zr and 25% Ti", "family": "dipole layers between amorphous silica and largely crystalline hafnia", "design": {"dopant": "Zr", "codopant": "Ti", "share": 25}, "added_cations_1e14_per_cm2": {"Ti": 1.81, "Zr": 5.44}, "method": "Learned potentials made this structure. NEP89 quenched the two films, and PET-MAD relaxed them, and then, with every mass set to 25 u, melted the middle of the stack at 5000 K, held it at 3200 K for 4.5 ps, cooled it to 1400 K in 9 ps and then to 100 K, and relaxed it. r²SCAN at 500 eV (PAW, Γ point, dipole correction) then relaxed it for up to 12 steps, towards 0.12 eV/Å. Atoms tagged 0 stayed where the potentials put them, and those tagged 2 moved as one body. The undoped stacks' and crystalline oxides' values were calculated beforehand in the DFT code, with the same PAW files. A threshold shift is the vacuum step of a blank, which is the same stack with a layer of HfO₂, less this stack's.", "check_against_measurements": "This method missed its check: for six elements, differences between mean shifts were 0.32 V off, where 0.25 was allowed and predicting no change gives 0.44. That supports a large change's direction, and not its size. The other quantities are unchecked. Measured with Ti alone, in other stacks: about +0.25 V for 1 nm of its oxide (Maeng et al., Applied Physics Letters 96, 082905, 2010). No measured shift was compared for Zr.", "limits": "There is no silicon channel, gate metal or fixed charge, and the layer was put at the interface by hand. The potentials have no explicit long-range electrostatics. PET-MAD's energies favour large dipoles more than r²SCAN's do, so it probably exaggerates differences between layers. The slab's free faces can set its gap. The melt's height is fixed by an assumed volume for each oxide, which the added thickness mostly repeats.", "note": "This is one small glass. Its step scatters from glass to glass by 0.6 to 1.2 V, depending on the layer, so only the mean of many is a prediction. A state's shares are as the DFT code divides it among the atoms, and another division would give other shares.", "zero_of_the_shifts": "The blank only adds HfO₂ to HfO₂, which should shift nothing, yet its vacuum step lies 0.26 ± 0.05 V from that of the stack with no layer, for an unknown cause. So the zero of these shifts is unsure by about that much, and those from the blank were mostly more negative than the measured ones. This layer's mean shift is negative from the blank and positive from the stack with no layer, so the calculation doesn't show which way it moves a threshold.", "threshold_shift_of_all_cells_V": {"mean": -0.047, "standard_error": 0.061, "cells": 127, "mean_from_the_stack_with_no_layer": 0.218}, "r2SCAN": {"vacuum_step_hafnia_less_silica_eV": -1.731, "slab_gap_eV": 3.621, "highest_filled_state_shares": {"O": 0.95, "Si": 0.01, "Hf": 0.03, "Zr": 0.02, "Ti": 0.01}, "lowest_empty_state_shares": {"O": 0.2, "Si": 0.01, "Hf": 0.03, "Zr": 0.02, "Ti": 0.74}, "threshold_shift_V": -0.165, "largest_force_left_eV_per_angstrom": 0.115, "dopants": {"Ti": {"effective_coordination_number": 5.0, "oxygen_bond_angstrom": 1.918, "share_of_its_oxygens_on_Si": 0.36, "share_of_its_oxygens_on_Hf": 0.45}, "Zr": {"effective_coordination_number": 5.53, "oxygen_bond_angstrom": 2.098, "share_of_its_oxygens_on_Si": 0.52, "share_of_its_oxygens_on_Hf": 0.34}}, "Si_O_Si_bridges": 41, "oxygens_on_one_Si": 14, "O_O_bonds": 0}, "structure_from_the_learned_potentials": {"cell_angstrom": [10.5, 10.5, 29.0], "elements": "O O O O Si Si O Si Si Si Si O O Si O O O O Si O O O Si O O O Si Si O Si Si Si Si O O O O Si O O O Si O Si O O O O Si O O O O O O Si Si O Si O O O O O Si O O O O Si O O Hf O O O O O O O O O O O O O O Hf O Hf O Hf O O Hf O O O O O Hf Hf O Hf O O O O O Hf O Hf Hf Hf O Hf O Hf O Hf O O O O O O Hf Hf Hf O Hf O O O Hf Hf Hf O O O O Hf Hf O O O Zr O Ti O O O O Ti O Zr O O Zr Zr O O O O Zr O O Zr", "tags": "111001101011111101001001001001000101011101111011100000110100111010100101112111121122211222112212121121212222222112221212121211122212112121121112111111111111111111111111", "positions_angstrom": [[1.816, 3.927, 10.972], [1.745, 8.885, 11.27], [8.599, 5.578, 12.324], [1.158, 9.436, 7.217], [10.282, 9.322, 8.023], [9.151, 6.743, 13.29], [3.312, 0.096, 13.03], [3.871, 9.848, 6.531], [1.964, 3.555, 12.538], [7.702, 5.45, 6.483], [3.613, 0.313, 9.396], [8.091, 4.081, 18.17], [1.152, 6.408, 10.508], [7.992, 9.067, 14.87], [4.454, 10.243, 10.634], [1.571, 4.766, 13.52], [6.388, 6.367, 6.284], [5.516, 3.56, 17.678], [8.786, 3.986, 8.876], [4.925, 8.612, 6.361], [10.3, 4.482, 9.217], [4.45, 1.598, 8.853], [5.206, 7.167, 7.044], [0.319, 0.281, 14.225], [5.641, 7.363, 8.609], [8.546, 9.056, 5.443], [4.253, 7.311, 12.582], [4.771, 2.083, 7.34], [7.656, 3.997, 5.748], [1.214, 4.929, 9.851], [1.164, 9.407, 5.605], [3.706, 4.853, 7.94], [9.131, 0.048, 5.846], [4.813, 4.943, 9.129], [3.899, 6.18, 7.004], [8.147, 3.69, 10.321], [9.299, 10.493, 7.476], [7.533, 4.661, 11.492], [10.497, 0.368, 11.612], [2.966, 7.9, 18.438], [9.624, 7.906, 7.563], [0.978, 10.136, 10.604], [4.475, 6.722, 11.084], [10.378, 1.238, 12.958], [9.281, 8.797, 15.882], [0.422, 7.996, 5.197], [2.082, 0.603, 9.907], [6.761, 5.822, 10.649], [5.448, 6.26, 9.848], [3.931, 3.467, 7.108], [6.352, 2.299, 7.207], [4.395, 0.877, 6.296], [0.125, 0.099, 5.14], [2.744, 9.601, 5.347], [8.07, 0.205, 14.835], [3.819, 2.791, 14.531], [9.46, 7.758, 5.927], [2.603, 7.112, 12.736], [7.792, 2.586, 6.554], [8.871, 6.288, 5.707], [6.758, 3.694, 12.515], [1.007, 2.347, 12.876], [8.201, 8.06, 13.59], [8.246, 1.367, 5.564], [4.686, 10.269, 12.245], [8.867, 2.793, 7.765], [3.905, 4.259, 15.262], [2.251, 5.004, 8.638], [7.91, 5.144, 8.088], [1.311, 7.412, 11.746], [3.472, 9.816, 8.119], [10.451, 9.435, 9.579], [1.691, 2.481, 18.632], [0.547, 7.734, 17.885], [1.417, 9.49, 23.857], [5.656, 5.834, 19.503], [9.501, 6.042, 14.725], [5.378, 2.401, 14.832], [2.827, 1.768, 15.286], [6.66, 5.992, 23.86], [0.302, 9.437, 19.816], [9.977, 2.387, 15.844], [1.732, 7.74, 22.041], [9.475, 9.495, 23.808], [9.472, 5.999, 23.815], [0.173, 3.776, 17.972], [8.326, 2.418, 20.136], [5.512, 0.742, 23.429], [4.262, 4.249, 21.847], [8.104, 5.995, 22.338], [3.082, 9.575, 20.211], [4.464, 7.695, 19.743], [4.262, 0.742, 21.842], [6.988, 4.244, 22.044], [7.266, 6.188, 18.184], [6.987, 0.743, 22.044], [3.186, 5.977, 20.137], [4.218, 6.002, 23.805], [8.405, 5.958, 20.114], [4.533, 6.67, 14.076], [5.516, 4.244, 23.432], [4.38, 0.714, 19.746], [6.986, 7.744, 22.047], [4.397, 4.217, 19.676], [1.735, 0.742, 22.04], [9.514, 0.743, 21.854], [9.474, 2.493, 23.809], [6.661, 9.494, 23.86], [1.733, 4.246, 22.035], [2.85, 9.491, 22.324], [4.219, 9.494, 23.797], [9.653, 0.747, 19.765], [1.764, 9.574, 18.403], [0.27, 0.742, 23.435], [9.513, 4.246, 21.855], [5.512, 7.743, 23.433], [2.929, 0.8, 18.299], [0.27, 4.242, 23.436], [1.002, 5.521, 16.332], [0.267, 7.74, 23.439], [0.38, 2.508, 20.15], [1.416, 5.988, 23.858], [8.254, 9.724, 20.231], [1.417, 2.495, 23.851], [2.86, 4.178, 18.303], [3.098, 2.482, 20.202], [6.964, 2.342, 18.545], [2.853, 5.993, 22.327], [8.102, 9.494, 22.336], [4.219, 2.494, 23.796], [9.648, 4.214, 19.677], [6.661, 2.493, 23.856], [5.589, 9.448, 20.06], [0.371, 0.919, 18.142], [8.104, 2.493, 22.335], [9.818, 7.588, 19.692], [2.851, 2.495, 22.322], [5.618, 2.526, 20.004], [8.333, 0.68, 18.03], [9.515, 7.74, 21.854], [0.455, 5.883, 19.658], [2.009, 6.062, 18.142], [6.978, 9.553, 18.626], [4.262, 7.742, 21.844], [5.778, 0.681, 18.195], [6.662, 8.666, 15.646], [2.412, 10.376, 14.813], [3.47, 3.064, 12.959], [10.408, 7.255, 16.103], [6.24, 5.85, 16.401], [5.013, 8.717, 12.639], [8.244, 7.954, 18.469], [7.524, 3.578, 15.483], [5.779, 4.108, 15.97], [5.94, 0.694, 12.662], [7.076, 2.02, 13.62], [9.087, 6.08, 17.184], [3.43, 6.401, 16.591], [9.446, 4.289, 16.246], [9.899, 0.484, 16.173], [8.945, 1.924, 13.007], [1.214, 9.971, 16.46], [10.462, 7.393, 12.594], [3.783, 9.204, 15.638], [2.46, 6.005, 14.805], [5.73, 7.918, 18.024], [1.283, 7.68, 15.021], [4.96, 7.688, 15.992]]}, "structure_after_r2SCAN": {"cell_angstrom": [10.5, 10.5, 29.0], "elements": "O O O O Si Si O Si Si Si Si O O Si O O O O Si O O O Si O O O Si Si O Si Si Si Si O O O O Si O O O Si O Si O O O O Si O O O O O O Si Si O Si O O O O O Si O O O O Si O O Hf O O O O O O O O O O O O O O Hf O Hf O Hf O O Hf O O O O O Hf Hf O Hf O O O O O Hf O Hf Hf Hf O Hf O Hf O Hf O O O O O O Hf Hf Hf O Hf O O O Hf Hf Hf O O O O Hf Hf O O O Zr O Ti O O O O Ti O Zr O O Zr Zr O O O O Zr O O Zr", "tags": "111001101011111101001001001001000101011101111011100000110100111010100101112111121122211222112212121121212222222112221212121211122212112121121112111111111111111111111111", "positions_angstrom": [[1.792, 3.936, 10.94], [1.726, 8.916, 11.285], [8.579, 5.609, 12.292], [1.158, 9.436, 7.217], [10.282, 9.322, 8.023], [9.089, 6.802, 13.237], [3.29, 0.148, 12.973], [3.871, 9.848, 6.531], [1.934, 3.569, 12.497], [7.702, 5.45, 6.483], [3.618, 0.314, 9.385], [7.992, 4.168, 18.076], [1.126, 6.425, 10.498], [7.934, 9.131, 14.813], [4.465, 10.222, 10.607], [1.535, 4.786, 13.473], [6.388, 6.367, 6.284], [5.417, 3.669, 17.582], [8.786, 3.986, 8.876], [4.925, 8.612, 6.361], [10.29, 4.496, 9.211], [4.45, 1.598, 8.853], [5.206, 7.167, 7.044], [0.245, 0.302, 14.147], [5.641, 7.363, 8.609], [8.546, 9.056, 5.443], [4.212, 7.321, 12.544], [4.771, 2.083, 7.34], [7.656, 3.997, 5.748], [1.201, 4.948, 9.832], [1.164, 9.407, 5.605], [3.706, 4.853, 7.94], [9.131, 0.048, 5.846], [4.811, 4.944, 9.128], [3.899, 6.18, 7.004], [8.131, 3.703, 10.319], [9.299, 10.493, 7.476], [7.51, 4.68, 11.477], [10.468, 0.416, 11.541], [2.901, 8.001, 18.323], [9.624, 7.906, 7.563], [0.976, 10.159, 10.581], [4.435, 6.744, 11.05], [10.332, 1.275, 12.889], [9.25, 8.869, 15.783], [0.422, 7.996, 5.197], [2.091, 0.613, 9.896], [6.733, 5.841, 10.653], [5.431, 6.27, 9.836], [3.931, 3.467, 7.108], [6.352, 2.299, 7.207], [4.395, 0.877, 6.296], [0.125, 0.099, 5.14], [2.744, 9.601, 5.347], [8.007, 0.266, 14.755], [3.767, 2.791, 14.472], [9.46, 7.758, 5.927], [2.562, 7.125, 12.714], [7.792, 2.586, 6.554], [8.871, 6.288, 5.707], [6.724, 3.736, 12.512], [0.978, 2.367, 12.849], [8.107, 8.099, 13.541], [8.246, 1.367, 5.564], [4.668, 10.282, 12.215], [8.867, 2.793, 7.765], [3.83, 4.267, 15.196], [2.251, 5.004, 8.638], [7.91, 5.144, 8.088], [1.271, 7.439, 11.724], [3.472, 9.816, 8.119], [10.467, 9.415, 9.576], [1.59, 2.557, 18.538], [0.484, 7.806, 17.806], [1.289, 9.579, 23.734], [5.559, 5.904, 19.403], [9.434, 6.12, 14.682], [5.324, 2.424, 14.775], [2.771, 1.766, 15.213], [6.532, 6.08, 23.737], [0.165, 9.507, 19.71], [9.94, 2.458, 15.721], [1.604, 7.828, 21.918], [9.347, 9.583, 23.685], [9.343, 6.088, 23.692], [0.06, 3.824, 17.871], [8.207, 2.496, 20.01], [5.384, 0.831, 23.306], [4.134, 4.338, 21.724], [7.976, 6.084, 22.215], [2.954, 9.673, 20.1], [4.383, 7.76, 19.625], [4.134, 0.831, 21.719], [6.86, 4.333, 21.921], [7.193, 6.265, 18.091], [6.859, 0.832, 21.921], [3.083, 6.063, 20.009], [4.09, 6.091, 23.682], [8.306, 6.035, 20.006], [4.512, 6.654, 14.02], [5.388, 4.332, 23.309], [4.28, 0.799, 19.623], [6.858, 7.832, 21.924], [4.3, 4.288, 19.557], [1.607, 0.831, 21.917], [9.386, 0.832, 21.731], [9.346, 2.582, 23.686], [6.533, 9.582, 23.737], [1.604, 4.334, 21.912], [2.722, 9.58, 22.201], [4.091, 9.583, 23.674], [9.528, 0.821, 19.649], [1.666, 9.651, 18.331], [0.141, 0.83, 23.312], [9.385, 4.334, 21.732], [5.384, 7.832, 23.31], [2.833, 0.886, 18.197], [0.142, 4.331, 23.313], [0.945, 5.576, 16.262], [0.139, 7.829, 23.316], [0.272, 2.582, 20.054], [1.288, 6.077, 23.735], [8.093, 9.848, 20.1], [1.289, 2.584, 23.728], [2.748, 4.249, 18.202], [2.992, 2.569, 20.09], [6.86, 2.428, 18.421], [2.724, 6.082, 22.204], [7.974, 9.582, 22.213], [4.091, 2.583, 23.673], [9.542, 4.286, 19.569], [6.533, 2.582, 23.733], [5.468, 9.523, 19.901], [0.278, 0.986, 18.052], [7.976, 2.582, 22.212], [9.73, 7.638, 19.576], [2.723, 2.584, 22.199], [5.519, 2.61, 19.886], [8.244, 0.76, 17.879], [9.386, 7.829, 21.731], [0.361, 5.936, 19.552], [1.948, 6.152, 18.06], [6.873, 9.63, 18.467], [4.133, 7.83, 21.721], [5.678, 0.775, 18.081], [6.638, 8.771, 15.678], [2.348, 10.373, 14.729], [3.438, 3.075, 12.9], [10.357, 7.324, 16.029], [6.224, 5.903, 16.275], [4.964, 8.73, 12.644], [8.158, 8.042, 18.373], [7.453, 3.577, 15.441], [5.712, 4.176, 15.864], [5.927, 0.701, 12.63], [7.047, 2.035, 13.59], [9.051, 6.144, 17.147], [3.399, 6.441, 16.527], [9.374, 4.344, 16.179], [9.841, 0.566, 16.096], [8.904, 1.969, 12.922], [1.153, 10.04, 16.381], [10.412, 7.449, 12.564], [3.743, 9.219, 15.534], [2.41, 6.019, 14.756], [5.652, 7.948, 17.919], [1.265, 7.733, 14.988], [4.927, 7.714, 15.889]]}, "run_times": ["melt and quench of 2 cells with the learned potential PET-MAD, 64 runs (168 atoms): 2,771 to 4,837 s each on 4 vCPUs (AMD EPYC, Intel Xeon).", "r²SCAN relaxation, 128 runs (168 atoms): 106 to 725 s each on 16 vCPUs (AMD EPYC, Intel Xeon).", "HSE06 single point, 4 runs (168 atoms): 511 to 561 s each on 16 vCPUs (AMD EPYC)."]}